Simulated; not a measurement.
{"formula": "SrMgP3O2N5", "space_group": "P2_1/c", "property": "point defect", "of": {"defect": "N on O's site", "site": ["O", "4e", 0.2125, 0.0917, 0.1298]}, "method": {"name": "DD-RSH-CAM supercell at one k-point, with the atoms held where r²SCAN left them after a search in PBEsol, and corrected for its size", "program": "VASP 6.6.1, with our DFT code for the band gap and the permittivities, and pydefect 0.10.1 for the correction"}, "notes": ["Only the nearest neighbours are listed, so longer bonds may be left out.", "In our tests on nine oxides of Zn, Cd or main-group metals, DD-RSH-CAM's gap was always wider than the measured one, by 0.7 eV on average. So this gap may be too wide, and levels may lie nearer one edge or both than is given.", "The remaining notes are on the crystal's structure and ground state.", "The gap in r²SCAN is typically 20 to 30% too narrow, by our tests."], "caution": "Some of these results are doubtful; see the notes after them.", "structure": {"cell": {"a": 6.942, "b": 6.622, "c": 13.954, "beta": 118.42}, "sites": [["Sr", "4e", 0.0188, 0.2457, 0.3935], ["Mg", "4e", 0.4797, 0.0065, 0.115], ["P", "4e", 0.2242, 0.2406, 0.7102], ["P", "4e", 0.2408, 0.7245, 0.9116], ["P", "4e", 0.4366, 0.5172, 0.1195], ["O", "4e", 0.2125, 0.0917, 0.1298], ["O", "4e", 0.2788, 0.55, 0.4502], ["N", "4e", 0.0142, 0.6997, 0.7992], ["N", "4e", 0.2295, 0.5822, 0.0029], ["N", "4e", 0.3243, 0.0239, 0.6971], ["N", "4e", 0.3911, 0.2046, 0.3381], ["N", "4e", 0.4478, 0.6889, 0.8898]], "relaxed_in": "r²SCAN", "starting_structure": "a calculated one from the Materials Project"}, "values": {"host_band_gap_eV": 6.94, "stable_charges": [0, -1], "transition_levels": [{"charges": "0/-1", "above_valence_band_eV": 1.95, "below_conduction_band_eV": 4.99}]}, "ground_state": {"method": "r²SCAN", "program": "our DFT code", "energy_above_hull_meV_per_atom": 0, "magnetic_order": "none"}, "notes_on_the_results": {"notes": ["Charges from +1 to −1 were calculated, in a supercell of 96 atoms whose images lie 9.6 Å apart. There, at one mean-value k-point, away from Γ, VASP relaxed ten defect structures with PBEsol, and then, with r²SCAN, the best at each charge that the defect held. A relaxation stops, often at its first step in the second functional, once it is predicted to gain under 4 meV more in the first or 8 meV in the second, and that gain is counted. One that runs out of steps may have up to 50 meV left. The size correction (after Kumagai and Oba) uses a static permittivity of 9.3 to 10.6 by axis. Of two sites it is on the one that is lowest at a charge of −1, by 0.30 eV in PBEsol. Its other charges were started only there, and on another site its levels may differ.", "VASP then ran DD-RSH-CAM on two of the defect's structures and on the perfect cell, with the atoms held. Those are the states that were stable in r²SCAN or might become so, and the hybrid hasn't tested any other charge. The valence-band top is the perfect cell's highest level, moved by r²SCAN's step from its k-point to the true top, and the gap of 6.9 eV is DD-RSH-CAM's by our DFT code. DD-RSH-CAM's share of exact exchange falls from 100% at short range to 28% at long range, which is the inverse of the crystal's electronic permittivity, and is half way between at 0.3 Å.", "As the Fermi level rises through the gap, the defect's charge goes from 0 to −1. (0/−1) lies 1.95 eV above the valence-band top and 4.99 eV below the conduction-band bottom. No positive state was found to be stable in the gap.", "Counting from the valence-band top, the study from r²SCAN's energies, in HSE06's gap of 5.6 eV, has (0/−1) at 1.11 eV. That puts (0/−1) 4.51 eV below HSE06's conduction-band bottom.", "At a charge of −1, it has 1 P at 1.56 Å and 1 Mg at 2.02 Å, where O had 1 P at 1.55 Å and 1 Mg at 2.04 Å. At a charge of 0, with one unpaired electron and 75% of the atoms' spin on one N, it has 1 P at 1.62 Å and 1 Mg at 2.11 Å, where O had 1 P at 1.55 Å and 1 Mg at 2.04 Å.", "At a charge of 0, DD-RSH-CAM leaves a force of 1.1 eV/Å, net of any in the perfect cell, on an atom, so that state might gain up to some tenths of an eV by relaxing."], "on_the_method": {"known_error": "This sort of defect wasn't checked systematically, but donors' levels deeper than 0.1 eV were 0.4 eV from measured ones on average, and anion vacancies' 0.2 eV."}}, "run_times": {"this_property": ["Our DFT code, r²SCAN DFPT permittivity and Born charges with their ground state (48 atoms, 18 k-points, further k-points of its own for the field's response): 35 s on 16 vCPUs (AMD EPYC).", "Our DFT code, RPA@r²SCAN dielectric matrix at one q-point with its ground state (48 atoms, 2 k-points, 2,354 empty bands, 100 eV screening cutoff): 2.7 min on 16 vCPUs (Intel Xeon).", "Our DFT code, DD-RSH-CAM single point (48 atoms, 8 k-points): 3.3 min on 16 vCPUs (Intel Xeon).", "Our DFT code, DD-RSH-CAM's screened stand-in single point with band energies (48 atoms, 8 k-points, bands at 1 k-point): 2.8 min on 16 vCPUs (Intel Xeon).", "Our DFT code, r²SCAN single point (48 atoms, 18 k-points): 12 s on 16 vCPUs (Intel Xeon).", "Our DFT code, HSE06 single point with band energies (48 atoms, 8 k-points, bands at 1 k-point): 92 s on 16 vCPUs (AMD EPYC).", "Our DFT code, r²SCAN single point with band energies (48 atoms, 36 k-points, bands at 4 k-points): 18 s on 16 vCPUs (Intel Xeon).", "Our DFT code, r²SCAN DFPT Γ-point phonons, permittivity and Born charges with their ground state (48 atoms, 18 k-points, further k-points of its own for the field's response): 2.3 min on 16 vCPUs (AMD EPYC).", "pydefect, finite-size charge corrections, 11 runs: 2 to 3 s each on 4 vCPUs (AMD EPYC), summing to 24 s.", "Its runs, timed or not, include those on the perfect crystal, and the semilocal search for the defect's structures."]}}